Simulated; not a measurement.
{"formula": "MnB2", "space_group": "P6/mmm", "property": "orbital make-up of the electronic states", "method": {"name": "r²SCAN, with Löwdin's projections of the states", "program": "our DFT code", "known_error": "In our tests on 61 crystals, our DFT code and VASP agreed within 0.05 eV on a centre and 1 point on a share nine times in ten, but another choice of orbitals often changes a share by 10 to 60% of itself, and typically moves a centre by 0.1 eV, or by 0.3 for an early metal's d and 0.7 for a metal's p."}, "notes": ["Our DFT code projects the states on free atoms' orbitals, made orthogonal by Löwdin's method, and our own script averages over energy, so counts and shares are approximate.", "A shell's centre is the mean energy of the middle 80% of its filled states, over all its element's atoms, and its marks are the means around their 10% and 90% points. Its count includes its share of the bonds, so a formally empty shell has one too.", "Energies are from the Fermi level, and states are counted down to −12 eV, or −17 for B 2p. A shell may have gaps between its marks, so its centre is a mean and needn't be a level. Weight in a distant band can pull a mark far out, and the centre too.", "Densities of states are of both spins, and are converged to about 5%, except beside narrow peaks and in dips. Those at the Fermi level are averaged over about 0.1 eV, so beside a steep edge they take in its tail.", "The rest of the states lies in shells that aren't named, such as most elements' outer s, or in no orbital, as between the atoms. Most metals' empty p shells aren't projected on, so their neighbours' counts and shares take in part of that weight.", "The remaining notes are on the crystal's structure and ground state.", "r²SCAN can give a metal moments that are too large, or that the real one lacks, and can choose the wrong order."], "structure": {"cell": {"a": 3.005, "c": 3.021}, "sites": [["Mn", "1a", 0, 0, 0], ["B", "2d", "1/3", "2/3", 0.5]], "relaxed_in": "r²SCAN", "starting_structure": "a measured one from the Crystallography Open Database"}, "values": {"filled_shells": {"Mn 3d": {"electrons_per_atom": 5.6, "centre_eV": -3.56, "lower_mark_eV": -6.7, "upper_mark_eV": -1.3}, "B 2p": {"electrons_per_atom": 2.7, "centre_eV": -6.22, "lower_mark_eV": -11.2, "upper_mark_eV": -2.2}}, "states_at_the_fermi_level_per_eV_per_atom": 0.076, "mean_states_per_eV_per_atom_in_ranges_from_the_fermi_level": {"−1.5 to 0 eV": 0.22, "−0.3 to 0 eV": 0.091, "0 to 0.3 eV": 0.11, "0 to 1.5 eV": 0.48}, "shares_at_the_fermi_level_percent": {"Mn 3d": 68, "B 2p": 28, "the rest": 4}, "states_at_the_fermi_level_per_eV_per_atom_of_its_element": {"Mn 3d": 0.15, "B 2p": 0.031}}, "ground_state": {"method": "r²SCAN", "program": "our DFT code", "energy_above_hull_meV_per_atom": 3, "magnetic_order": "antiferromagnetic"}, "notes_on_the_results": {"notes": ["Within 1.5 eV of the Fermi level the density of states, per eV and atom and averaged over about 0.1 eV, is highest (1.12) at the upper end of that range. Within 1.5 eV of the Fermi level it is lowest (0.062) at +0.05 eV."]}, "run_times": {"this_property": ["Our DFT code, r²SCAN single point with density of states (6 atoms, 1,176 k-points, 6,875-point k-mesh for the density of states, spin-polarised): 6 s on 16 vCPUs (AMD EPYC)."]}}